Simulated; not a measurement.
{"formula": "CeHIBr", "space_group": "P-3m1", "property": "one free layer's structure and bands, and the energy to peel it off the crystal", "method": {"name": "r²SCAN+rVV10", "program": "dft", "known_error": "Layers with moments or a Hubbard U are all but untested against measurement, and in our tests of r²SCAN+rVV10 on others its exfoliation energies lay within the wide scatter of measurements for three crystals and 35% under the one measurement for a fourth, the gaps of 11 monolayers were on average a fifth narrower than tunnelling spectra give on a substrate (which itself narrows them), and the ionisation energies of three dichalcogenides were within 0.15 eV of the usual values on a substrate, so that with the narrow gaps their affinities came out 0.4 to 0.6 eV too large, while wide-gap BN's ionisation energy was 1.5 eV too small."}, "notes": ["The shortest contact between the crystal's layers is Br–Br.", "The layer was relaxed with about 14 Å of vacuum between its images, keeping its symmetry, and wasn't tested for distortions or unstable vibrations. Its cell is converged to about 0.3% by its stress, with any steps made between relaxations in fixed cells.", "The space group and the ground state are the bulk crystal's, as are the sizes of the errors in the later notes, though their warnings about the method hold for the layer too.", "The values leave out spin–orbit coupling.", "The remaining notes are on the crystal's structure and ground state.", "r²SCAN leaves the 4f electron of trivalent Ce at the Fermi level, which can make an insulator a metal. A partly filled 4f shell has several states in r²SCAN, and a calculation can end in one that is up to 0.1 eV per atom above the lowest.", "r²SCAN+rVV10 can choose the wrong magnetic order, or give one to a crystal that really has none."], "caution": "Some of these results are doubtful; see the notes after them.", "structure": {"free_layer": {"layer_group_in_its_standard_setting": "p3m1", "cell": {"a": 4.101, "b": 4.101, "gamma": 119.99}, "columns": ["element", "x", "y", "height_Å", "moment_within_its_sphere_μB"], "atoms": [["Ce", 0.3333, 0.6667, 0.146, 0.94], ["H", 0.6664, 0.3329, 0.108, 0.0], ["I", 0.001, 0.0008, -2.054, -0.01], ["Br", 0.9982, 0.998, 2.054, -0.01]], "relaxed_in": "r²SCAN+rVV10"}, "bulk_crystal": {"cell": {"a": 4.101, "c": 14.719}, "sites": [["Ce", "2c", 0, 0, 0.2336], ["H", "2d", "1/3", "2/3", 0.2361], ["I", "2d", "1/3", "2/3", 0.6171], ["Br", "2d", "1/3", "2/3", 0.8958]], "relaxed_in": "r²SCAN+rVV10", "starting_structure": "a calculated one from the Open Quantum Materials Database"}}, "values": {"exfoliation_energy_meV_per_Å2": 13.4, "exfoliation_energy_meV_per_atom": 49, "layer_band_gap_eV": null, "layer_thickness_between_outermost_nuclei_Å": 4.11, "layer_strain_when_freed_percent": 0.0, "layer_spacing_in_the_crystal_Å": 7.36, "shortest_contact_between_layers_Å": 3.87}, "ground_state": {"method": "r²SCAN+rVV10", "program": "dft", "energy_above_hull_meV_per_atom": 0, "magnetic_order": "ferromagnetic", "kind_of_order_is_decided_in_this_method": false}, "notes_on_the_results": {"notes": ["Those differ slightly, which adds to the error of any difference between the runs, and can by itself fail a check.", "The layer's electrons settled in another state when its bands were calculated, so no gap is given.", "The free layer keeps the order of spins that it has within the crystal, which may differ from the crystal's as a whole, and no other was tried.", "The layer keeps about the crystal's gap, which suggests that its f electrons fill the same orbitals. If they don't, the exfoliation energy may be far off.", "The remaining notes are on the crystal's structure and ground state.", "The magnetic order is undecided, since the lowest states are too close to rank with confidence.", "Beside the open 4f shell of trivalent Ce, the gap in r²SCAN+rVV10 usually opens at the 4f levels, and one of this size was typically a third of HSE06's in our tests."]}, "run_times": {"this_property": ["r²SCAN+rVV10 single point, with its SCF unconverged, 7 runs (32 atoms, 60 k-points, spin-polarised): 7.6 to 15 min each on 16 vCPUs, summing to 73 min.", "r²SCAN+rVV10 single point, 7 runs (32 atoms, 60 k-points, spin-polarised): 21 to 52 min each on 32 vCPUs, summing to 4.7 h.", "r²SCAN+rVV10 single point, 2 runs (spin-polarised, cell with vacuum): 95 s (4 atoms, 64 k-points) and 4.1 min (16 atoms, 20 k-points) on 16 vCPUs (Intel Xeon).", "r²SCAN+rVV10 single point (4 atoms, 64 k-points, spin-polarised, cell with vacuum): 1.7 min on 4 vCPUs (Intel Xeon).", "r²SCAN+rVV10 relaxation in a fixed cell, 9 runs (spin-polarised): from 2.5 min (16 atoms, 20 k-points, cell with vacuum, 3 steps) to 21 min (16 atoms, 20 k-points, cell with vacuum, 5 steps) on 16 vCPUs, summing to 83 min.", "r²SCAN+rVV10 relaxation in a fixed cell (32 atoms, 60 k-points, spin-polarised, 4 steps): 59 min on 32 vCPUs (Intel Xeon).", "r²SCAN+rVV10 relaxation in a fixed cell, with its SCF unconverged, 3 runs (spin-polarised): from 6.4 min (16 atoms, 20 k-points, cell with vacuum, 2 steps) to 16 min (32 atoms, 60 k-points) on 16 vCPUs, summing to 30 min.", "r²SCAN+rVV10 single point, 2 runs (32 atoms, 60 k-points, spin-polarised): 91 s to 1.9 min each on 16 vCPUs (AMD EPYC).", "Together these used 233 vCPU-hours."]}}